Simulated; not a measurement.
{"formula": "CrPSe", "space_group": "P2_13", "property": "magnetic ground state among collinear orders", "method": {"name": "r²SCAN", "program": "dft", "known_error": "On insulators without a U in our tests, it told rightly whether a magnet has a net moment or is an antiferromagnet in 124 of 135, missed measured ordered moments by 0.4 μB on average, and gave an order to 9 of 22 that really have none. Its competing phases and elements may have used any of our builds. Put on one zero, their energies agreed within 0.13 meV per atom in nine of ten, but about one magnetic run in fifty ended in another state."}, "notes": ["The moments are spins alone, and a site's is that within a sphere whose radius is about 0.4 of its atom's shortest bond."], "caution": "Some of these results are doubtful; see the notes after them.", "values": {"magnetic_order": "ferromagnetic", "kind_of_order_is_decided_in_this_method": true, "net_moment_μB_per_formula_unit": 3.0, "magnetisation_T": 0.65, "site_moments_μB": {"Cr": 2.85, "P": -0.13, "Se": -0.05}, "list_of_orders": [{"order": "parallel spins", "energy_meV_per_magnetic_atom": 0}, {"order": "spins opposed in 1/4 of the Cr–Cr pairs at 4.14 Å and 1/4 at 4.33 Å", "energy_meV_per_magnetic_atom": 48}, {"order": "spins opposed in 1/3 of the Cr–Cr pairs at 4.14 Å and 1/3 at 4.33 Å", "energy_meV_per_magnetic_atom": 60}, {"order": "spins opposed in 1/3 of the Cr–Cr pairs at 4.14 Å and 2/3 at 4.33 Å", "energy_meV_per_magnetic_atom": 78}]}, "structure": {"cell": {"a": 5.988}, "sites": [["Cr", "4a", 0.0115, 0.0115, 0.0115], ["P", "4a", 0.6106, 0.6106, 0.6106], ["Se", "4a", 0.3888, 0.3888, 0.3888]], "relaxed_in": "r²SCAN", "starting_structure": "a calculated one from the Alexandria database"}, "ground_state": {"method": "r²SCAN", "program": "dft", "energy_above_hull_meV_per_atom": 73}, "notes_on_the_results": {"notes": ["By their coarse meshes of k-points, the list's energies can be several meV off.", "This is the lowest state found from nine collinear starts. The list's distances and energies, per Cr, are from rougher runs with fewer k-points, on the structure relaxed from parallel spins. With the two compared states relaxed and with the full k-points, the best other state of short period (spins opposed in half of the pairs at 4.14 Å and half at 4.33 Å) lies 91 meV per Cr higher. An order that turns over less often, as with two layers up and two down, or unevenly, as with one spin in four, lies closer to parallel spins, at +48 meV per Cr in the rougher runs, but isn't counted as the best other state. At least one more order whose period is longer than the shortest in its direction lies closer too, and isn't counted either. The list leaves out further states, from +92 up.", "Without a U, the gap in r²SCAN of a compound with moments on an open d shell can be several times too narrow."]}}